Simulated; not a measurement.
{"formula": "Cr3Mn3B4", "space_group": "Amm2", "property": "magnetocrystalline anisotropy and orbital moments", "method": {"name": "r²SCAN with spin–orbit coupling, in the projected form, by second variation, summed by tetrahedra, without the spins' canting", "program": "dft", "known_error": "On 20 ferromagnetic metals in our tests, given their measured structures and orders, it had the measured easy direction for 16 and the anisotropy constant within a factor of two for 10, but another order can reverse its sign. r²SCAN has no unique form for spins that can tilt. On 60 random magnets with small cells, in the DFT code but with smearing, older PAW data and coarser k-meshes, the spin–orbit part in its multicollinear form, which we trust less, differed from the projected form's by a median of 21%, and had the other sign for 6."}, "notes": ["The anisotropy field is 2K/M, the magnetic hardness is √(K/μ₀M²), and the bound on the energy product is for a coercivity as large as that field.", "The anisotropy is for 0 K, and includes the dipolar energy. We haven't tested the orbital moments against measurements.", "An element's sites are numbered as they come in the structure.", "The remaining notes are on the crystal's structure and ground state.", "r²SCAN puts the magnetic metals Cr, Fe and Co too low in energy beside many of their compounds, so one that has been made can seem unstable, most of all where that element is among its competing phases.", "r²SCAN can give a metal moments that are too large, or that the real one lacks, and can choose the wrong order."], "structure": {"cell": {"a": 2.943, "b": 7.822, "c": 7.795}, "sites": [["Cr", "2a", 0, 0, 0], ["Cr", "4d", 0, 0.1751, 0.3236], ["Mn", "2a", 0, 0, 0.6495], ["Mn", "4e", 0.5, 0.2483, 0.0726], ["B", "2b", 0.5, 0, 0.2102], ["B", "2b", 0.5, 0, 0.4391], ["B", "4e", 0.5, 0.1149, 0.8215]], "relaxed_in": "r²SCAN", "starting_structure": "a calculated one from the Alexandria database"}, "values": {"anisotropy_constant_MJ_per_m3": 0.078, "anisotropy_energy_meV_per_magnetic_atom": 0.014, "easy_axis": "b", "hard_axis": "c", "direction_is_clear_of_the_k_point_error": true, "anisotropy_field_T": 0.21, "magnetic_hardness_parameter": 0.34, "bound_on_the_energy_product_kJ_per_m3": 119, "spin_magnetisation_T": 0.91, "orbital_moments_μB": {"spins along b": {"Cr1": -0.004, "Cr2": -0.004, "Mn1": 0.006, "Mn2": 0.015}, "spins along a": {"Cr1": -0.005, "Cr2": -0.006, "Mn1": 0.013, "Mn2": 0.015}}}, "ground_state": {"method": "r²SCAN", "program": "dft", "energy_above_hull_meV_per_atom": 35, "magnetic_order": "ferromagnetic"}, "notes_on_the_results": {"notes": ["Spin–orbit coupling is added to the collinear state by second variation. In r²SCAN the spin moments within atomic spheres are Cr1 −0.08, Cr2 −0.09, Mn1 2.19, Mn2 2.55, B2 −0.06, B3 −0.06 μB.", "The easiest direction is b. Spins along a cost 0.0145 meV per magnetic atom more, and along c, the hardest, 0.0189. The barrier between the first two is K = 0.078 MJ/m³, to within about 0.025 from the k-points and how they are summed.", "In meV per magnetic atom, the energy along a less that along b is made of +0.0180 from spin–orbit coupling in second variation with smearing, +0.0033 from removing the smearing and −0.0069 from the dipolar fields between the atoms (without a sample's shape). Half the change in each element's spin–orbit energy is Cr +0.0164, Mn +0.0015, B +0.0001. That splits what two elements cause together equally between them, and would add up to the first part if second order were exact.", "Orbital moments are means over a site's atoms, projected on orthogonalised (Löwdin) atomic orbitals, in second variation, and positive where parallel to the atom's spin.", "The dipolar part is summed over the spin density of the run without spin–orbit coupling. It leaves out each atom's field on itself, taking an atom to be all the points that lie nearest to it. With touching spheres as the atoms, it would be −0.0070 meV per magnetic atom, in place of −0.0069.", "In its projected form, r²SCAN sees the spin density only along the direction that is being tested, so a tilt of the spins away from that direction has no exchange field. Symmetry lets the spins cant when they lie along some of these directions. The projected form leaves out the energy of that canting, which can exceed the whole anisotropy, and reverse its sign.", "The finest k-mesh has 4,096 points. The directions' energies are summed on it by tetrahedra, which have no smearing but converge more slowly with the k-mesh. The density, the spin and orbital moments and the elements' shares have a Gaussian smearing of 0.1 eV. The PAW data and the cutoff, of 528 eV, are the defaults of the DFT code."]}, "run_times": {"this_property": ["r²SCAN single point (10 atoms, 512 k-points, spin-polarised): 1.7 min on 4 vCPUs (Intel Xeon).", "NumPy and SciPy, dipolar sum over the spin density: 10 s on 4 vCPUs (Intel Xeon).", "r²SCAN single point with force-theorem magnetic anisotropy, continued from the converged state (10 atoms, 512 k-points, 4,096-point k-mesh for the non-self-consistent bands, spin-polarised): 16 min on 4 vCPUs (Intel Xeon).", "Together these used 72 vCPU-minutes."]}}